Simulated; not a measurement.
{"formula": "Ba", "space_group": "Im-3m", "property": "sound speeds, the Debye temperature, and rough estimates of the thermal conductivity", "method": {"name": "Christoffel's equation for sound, starting from the crystal as relaxed in RPBE", "program": "dft", "run_in": "RPBE", "by_quantity": ["Debye temperature, longitudinal speed of sound, transverse speed of sound: RPBE, from the elastic constants"], "in_general": "The elastic constants, from strained cells in the ground state's own method, give the speeds and the Debye temperature. Cahill's model gives the conductivity of a glass, and Slack's formula a rough one for the crystal, with no scattering calculated and the anharmonicity guessed from Poisson's ratio. In our test on 51 measured crystals, with r²SCAN's elastic constants, Slack's was typically off by a factor of 2.6, either way. The ground state's own program gives the stresses. Our own scripts fit the elastic constants to them, and apply the published formulas."}, "values": {"longitudinal_sound_speed_of_a_polycrystal_in_km/s": 2.1, "shear_sound_speed_of_a_polycrystal_in_km/s": 1.24, "Debye_mean_of_the_sound_speeds_in_km/s": 1.31, "highest_sound_speed_in_any_direction_in_km/s": 2.48, "lowest_sound_speed_in_any_direction_in_km/s": 0.78, "acoustic_impedance_of_a_polycrystal_in_MRayl": 7.0, "Debye_temperature_from_the_elastic_constants_in_K": 95, "least_lattice_thermal_conductivity_at_300_K_by_Cahill's_model_in_W/(m_K)": 0.15, "lattice_thermal_conductivity_at_300_K_by_Slack's_formula_in_W/(m_K)": null}, "structure": {"cell": {"a": 5.153}, "sites": [["Ba", "2a", 0, 0, 0]], "relaxed_in": "RPBE", "starting_structure": "a measured one from the Crystallography Open Database"}, "notes_on_the_results": {"notes": ["Sound, from the elastic constants by the DFT code's RPBE: in a polycrystal 2.10 km/s lengthwise and 1.24 in shear, from a bulk modulus of 7.9 GPa, a shear modulus of 5.1 GPa and a density of 3.33 g/cm³. Its acoustic impedance is 7.0 MRayl.", "The three waves' speeds in km/s are 1.78, 1.68 and 1.68 along a. Over all directions they range from 0.78 to 2.48.", "Debye temperature: 95 K, from a mean speed of 1.31 km/s, which is over the single crystal's directions and weights the slowest waves most.", "Cahill's model gives 0.15 W/(m K) at 300 K for the conductivity that its lattice would have as a glass, which is roughly the least that it could have.", "In RPBE it is a metal, whose electrons carry and scatter heat, so Slack's estimate is left out."]}, "run_times": {"this_calculation": ["RPBE relaxation in a fixed cell for the elastic constants, 2 runs (1 atom, 18×18×18 k-mesh, 1 step): 20 s each on 4 vCPUs (Intel Xeon)."]}}